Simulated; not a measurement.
{"formula": "SrMg3Au3", "space_group": "P6_3/m", "property": "plasma frequency and Fermi velocity", "method": {"name": "r²SCAN", "program": "The DFT code and BoltzTraP2 26.3.1", "known_error": "In our tests on 28 metals, its plasma frequencies missed the measured ones by 13% in the median and were mostly too high, most of all in the magnets Fe and FeSn, at 1.7 and 2.6 times the measured."}, "notes": ["BoltzTraP2 interpolated the bands from 585 irreducible k-points. The sums over the Fermi surface are at 300 K, without spin–orbit coupling. The plasma frequency is Drude's, unscreened. All electrons are taken to have one mean free path λ, which isn't calculated. Correlations that make electrons heavier are left out."], "values": {"plasma_frequency_eV": 4.05, "rms_fermi_velocity_1e5_m_per_s": 7.26, "resistivity_times_mean_free_path_1e-16_ohm_m2": 23.1, "lowest_plasma_frequency_eV": 2.9, "highest_plasma_frequency_eV": 5.69, "resistivity_times_mean_free_path_along_best_axis_1e-16_ohm_m2": 12.6, "resistivity_times_mean_free_path_along_worst_axis_1e-16_ohm_m2": 39.4}, "structure": {"cell": {"a": 9.087, "c": 4.519}, "sites": [["Sr", "2c", "1/3", "2/3", 0.25], ["Mg", "6h", 0.2796, 0.0396, 0.25], ["Au", "6h", 0.4312, 0.3836, 0.25]], "relaxed_in": "r²SCAN", "starting_structure": "a calculated one from the Alexandria database"}, "ground_state": {"method": "r²SCAN", "program": "dft", "energy_above_hull_meV_per_atom": 80, "magnetic_order": "none"}, "notes_on_the_results": {"notes": ["The plasma frequency is 2.90 eV in the ab plane and 5.69 along c, with a root mean square of 4.05. On their own k-mesh, these sums have 0.27 states per eV and atom at the Fermi level.", "The resistivity times λ is 39.4 × 10⁻¹⁶ Ω m² in the ab plane and 12.6 along c, with a harmonic mean of 23.1."]}, "run_times": {"this_property": ["r²SCAN single point with band energies, 7 runs (14 atoms, 225 k-points): from 9 s (bands at 30 k-points) to 41 s (bands at 585 k-points) on 16 vCPUs (Intel Xeon), summing to 3.1 min.", "BoltzTraP2, band interpolation and Boltzmann transport, 4 runs (14 atoms, 6 bands): from 6 s (30 irreducible k-points) to 9 s (585 irreducible k-points) on 4 vCPUs (AMD EPYC), summing to 32 s.", "Together these used 52 vCPU-minutes."]}}